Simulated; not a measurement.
{"formula": "Sn2GeS4", "space_group": "P2_1/m", "property": "relaxed structure and formation energy", "method": {"name": "r²SCAN+rVV10", "program": "dft", "known_error": "On crystals of molecules or chains in our tests, it missed measured formation enthalpies by 0.07 eV per atom and volumes by 3% on average. Its competing phases and elements may have used any of our builds. Put on one zero, their energies agreed within 0.13 meV per atom in nine of ten, but about one magnetic run in fifty ended in another state."}, "notes": ["A learned potential took the relaxation's first steps, and DFT finished it. No distortion of lower symmetry was looked for, except any that an order of spins or orbitals brings, so the crystal may be unstable against one.", "The values with spin–orbit coupling rest on a further run, with no atom moved. All the others leave it out.", "The hull is built from a list of measured and predicted phases of these elements, in the same method. Most of those were relaxed by a learned potential and then loosely by DFT, which in a few left the potential's cell as it was.", "A label such as Sn1 counts that element's sites, in the structure's order.", "The formation energy is relative to grey Sn, diamond Ge and orthorhombic S₈.", "The gap in r²SCAN+rVV10 is typically 20 to 30% too narrow, by our tests."], "values": {"formation_energy_eV_per_atom": -0.417, "energy_above_hull_meV_per_atom": 56, "cohesive_energy_eV_per_atom": 3.75, "band_gap_eV": 1.28, "gap_is_direct": false, "least_direct_gap_eV": 1.73, "density_g_per_cm3": 4.22, "volume_Å3_per_atom": 24.62, "magnetic_order": "none", "formation_energy_with_spin_orbit_eV_per_atom": -0.41, "band_gap_with_spin_orbit_eV": 1.27, "least_direct_gap_with_spin_orbit_eV": 1.72, "dimensions_of_bonding": 1, "is_polar": false, "nearest_neighbours_Å": {"Ge–S": 2.21, "Sn–S": 2.57}, "neighbours": {"Sn1": "6 S (1 at 2.57, 1 at 2.74 and 4 at 3.32 Å, the nearest two 84° apart) and 1 Ge at 3.30 Å [2 more S at 3.52 Å]", "Sn2": "5 S (2 at 2.78, 2 at 2.83 and 1 at 3.22 Å) [3 more S at 3.53 to 3.54 Å]", "Ge": "4 S at 2.21 Å [GeS₄ tetrahedron, angles 98 to 115°]", "S1": "1 Ge at 2.21 Å and 3 Sn (1 at 2.74 and 2 at 3.32 Å)", "S2": "1 Ge at 2.21 Å and 2 Sn at 2.57 and 3.22 Å", "S3": "1 Ge at 2.21 Å and 3 Sn (1 at 2.78, 1 at 2.83 and 1 at 3.32 Å)"}, "lowest_mixture_of_other_formulas": [{"formula": "SnGeS3", "space_group": "P2_1/c", "share_of_atoms": 0.714, "formation_energy_eV_per_atom": -0.454, "structure_is_from": "the Materials Project"}, {"formula": "SnS", "space_group": "Pnma", "share_of_atoms": 0.286, "formation_energy_eV_per_atom": -0.522, "structure_is_from": "the Materials Project"}], "energy_above_that_mixture_meV_per_atom": 56}, "structure": {"cell": {"a": 6.607, "b": 6.518, "c": 8.371, "beta": 107.05}, "sites": [["Sn", "2e", 0.2164, 0.25, 0.4312], ["Sn", "2e", 0.2767, 0.25, 0.9392], ["Ge", "2e", 0.6954, 0.25, 0.2841], ["S", "2e", 0.874, 0.25, 0.5521], ["S", "2e", 0.9338, 0.25, 0.1452], ["S", "4f", 0.4696, 0.5059, 0.2057]], "relaxed_in": "r²SCAN+rVV10", "before_relaxation": {"source": "a calculated one from the Alexandria database", "space_group": "P2_1/m", "cell": {"a": 6.837, "b": 6.602, "c": 8.451, "beta": 106.33}, "sites": [["Sn", "2e", 0.207, 0.25, 0.4299], ["Sn", "2e", 0.2869, 0.25, 0.9478], ["Ge", "2e", 0.7023, 0.25, 0.2849], ["S", "2e", 0.8755, 0.25, 0.5513], ["S", "2e", 0.9344, 0.25, 0.1445], ["S", "4f", 0.4831, 0.5057, 0.2113]]}}, "notes_on_the_results": {"notes": ["Through its 6 S, Sn1 shares a face with 1 Sn, edges with 2 Sn and 2 Ge, and corners with 4 Sn (Sn–S–Sn 157 to 171°) and 2 Ge. Through its 5 S, Sn2 shares a face with 1 Sn, edges with 2 Sn and 1 Ge, and corners with 2 Sn (Sn–S–Sn 171°) and 3 Ge. Through its 4 S, Ge shares edges with 3 Sn, and corners with 5 Sn.", "The strongest bonds, judged by their lengths, form chains, and the shortest contact between those is Sn–S at 3.22 Å.", "Another structure of this formula, one built by analogy with a form of Sn₂SiS₄, in space group P2_1/c, lies 34 meV per atom below the crystal. That structure has a formation energy of −0.451 eV per atom and 24.9 Å³ per atom, and is listed with 28 atoms in its primitive cell. On its own mesh of k-points, that structure's gap is 1.7 eV in r²SCAN+rVV10.", "No moments survive from a start with parallel spins.", "The band gap is indirect, from a point near k = (0.5, 0.17, 0) to the zone-boundary point k = (0.5, 0, −0.5). The least direct gap lies at a point near k = (0.29, 0, −0.31). Here k is in the reciprocal axes of the conventional cell."]}, "run_times": {"relaxation_and_ground_state": ["The learned potential PET-MAD, first guess at the structure, which DFT may not use (14 atoms): 14 s on 4 vCPUs (AMD EPYC).", "r²SCAN+rVV10 single point, 2 runs (14 atoms): 5 s (3×3×3 k-mesh) and 12 s (24 k-points, spin-polarised) on 4 vCPUs (AMD EPYC).", "r²SCAN+rVV10 relaxation, 2 runs (14 atoms): 17 s (120 k-points, 5 steps) and 18 s (24 k-points, 10 steps) on 16 vCPUs.", "r²SCAN+rVV10 single point with band energies, 3 runs (14 atoms, 30 k-points): from 6 s (bands at 34 k-points) to 11 s (bands at 76 k-points) on 16 vCPUs (AMD EPYC), summing to 24 s.", "r²SCAN+rVV10 single point with band energies (14 atoms, 30 k-points, bands at 9 k-points): 6 s on 4 vCPUs (AMD EPYC).", "r²SCAN+rVV10+SOC single point with band energies (14 atoms, 3×3×3 k-mesh, bands at 13 k-points): 10 s on 16 vCPUs (AMD EPYC).", "Together these used 21 vCPU-minutes."]}}